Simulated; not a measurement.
{"material": "amorphous SiO₂/largely crystalline HfO₂ with an oxide layer of 50% Po and 50% Th", "family": "dipole layers between amorphous silica and largely crystalline hafnia", "design": {"dopant": "Th", "codopant": "Po", "share": 50}, "added_cations_1e14_per_cm2": {"Po": 3.63, "Th": 3.63}, "method": "Learned potentials made this structure. NEP89 quenched the two films, and PET-MAD relaxed them, and then, with every mass set to 25 u, melted the middle of the stack at 5000 K, held it at 3200 K for 4.5 ps, cooled it to 1400 K in 9 ps and then to 100 K, and relaxed it. r²SCAN at 500 eV (PAW, Γ point, dipole correction) then relaxed it for up to 12 steps, towards 0.12 eV/Å. Atoms tagged 0 stayed where the potentials put them, and those tagged 2 moved as one body. The undoped stacks' and crystalline oxides' values were calculated beforehand in the DFT code, with the same PAW files. A threshold shift is the vacuum step of a blank, which is the same stack with a layer of HfO₂, less this stack's.", "check_against_measurements": "This method missed its check: for six elements, differences between mean shifts were 0.32 V off, where 0.25 was allowed and predicting no change gives 0.44. That supports a large change's direction, and not its size. The other quantities are unchecked. No measured shift was compared for Po. No measured shift was compared for Th.", "limits": "There is no silicon channel, gate metal or fixed charge, and the layer was put at the interface by hand. The potentials have no explicit long-range electrostatics. PET-MAD's energies favour large dipoles more than r²SCAN's do, so it probably exaggerates differences between layers. The slab's free faces can set its gap. The melt's height is fixed by an assumed volume for each oxide, which the added thickness mostly repeats.", "note": "This is one small glass. Its step scatters from glass to glass by 0.6 to 1.2 V, depending on the layer, so only the mean of many is a prediction. A state's shares are as the DFT code divides it among the atoms, and another division would give other shares.", "zero_of_the_shifts": "The blank only adds HfO₂ to HfO₂, which should shift nothing, yet its vacuum step lies 0.26 ± 0.05 V from that of the stack with no layer, for an unknown cause. So the zero of these shifts is unsure by about that much, and those from the blank were mostly more negative than the measured ones.", "threshold_shift_of_all_cells_V": {"mean": -0.834, "standard_error": 0.07, "cells": 127, "mean_from_the_stack_with_no_layer": -0.569}, "r2SCAN": {"vacuum_step_hafnia_less_silica_eV": 0.685, "slab_gap_eV": 0.751, "highest_filled_state_shares": {"O": 0.95, "Si": 0.0, "Hf": 0.05, "Th": 0.0, "Po": 0.0}, "lowest_empty_state_shares": {"O": 0.45, "Si": 0.05, "Hf": 0.0, "Th": 0.0, "Po": 0.5}, "threshold_shift_V": -1.651, "largest_force_left_eV_per_angstrom": 1.005, "dopants": {"Po": {"effective_coordination_number": 3.84, "oxygen_bond_angstrom": 2.089, "share_of_its_oxygens_on_Si": 0.56, "share_of_its_oxygens_on_Hf": 0.38}, "Th": {"effective_coordination_number": 6.25, "oxygen_bond_angstrom": 2.376, "share_of_its_oxygens_on_Si": 0.45, "share_of_its_oxygens_on_Hf": 0.59}}, "Si_O_Si_bridges": 38, "oxygens_on_one_Si": 20, "O_O_bonds": 0}, "HSE06_on_that_structure": {"vacuum_step_hafnia_less_silica_eV": 0.67, "slab_gap_eV": 1.695}, "structure_from_the_learned_potentials": {"cell_angstrom": [10.5, 10.5, 30.0], "elements": "O Si Si Si O O O Si O O O O O O O Si O O Si Si O O Si O O Si O O Si O Si O Si O Si O O O Si O O O O O Si Si O O O Si O O O O Si O O Si O O O O O Si O Si O Si Si Si O O O O Hf O O O Hf Hf O Hf O Hf Hf O O Hf O O O O Hf O O O O Hf Hf O O O Hf O O Hf O O O O Hf O Hf Hf O O Hf Hf Hf O O O O O O O O O Hf O O Hf Hf Hf Hf O O O O Hf O O O O O O O Th O O O Po O O Th O Po Po Th O O Po Th O O O O O", "tags": "000101011001010100111011011100010111100000010000100101010111101011000101121212111112222212121112122222221121222112121211212212111121221211222111111111111111111111111111", "positions_angstrom": [[7.743, 0.365, 5.758], [9.655, 6.299, 8.377], [7.18, 1.645, 6.633], [6.969, 7.846, 12.775], [1.966, 5.513, 5.96], [2.631, 3.863, 9.901], [10.245, 7.582, 7.592], [2.206, 9.176, 10.501], [1.549, 0.065, 11.148], [6.762, 8.245, 5.564], [7.498, 1.3, 8.211], [9.678, 10.282, 10.275], [8.402, 5.485, 7.726], [8.192, 5.212, 15.882], [0.429, 5.288, 8.299], [1.968, 9.593, 17.223], [3.124, 0.401, 6.985], [3.268, 7.054, 7.723], [4.162, 8.854, 12.785], [2.818, 4.346, 11.439], [6.81, 4.491, 10.59], [9.973, 4.476, 6.007], [5.632, 5.507, 11.006], [6.32, 6.554, 12.038], [5.882, 6.712, 7.551], [2.684, 3.46, 14.153], [7.533, 7.231, 14.168], [7.113, 10.123, 10.324], [1.796, 0.036, 7.855], [5.55, 1.588, 6.434], [4.544, 6.226, 8.309], [1.124, 7.965, 10.527], [3.195, 3.532, 8.401], [9.343, 6.541, 9.938], [8.52, 1.667, 13.601], [7.143, 1.657, 14.457], [10.433, 2.25, 10.944], [1.057, 1.199, 8.749], [6.973, 10.341, 8.76], [4.412, 6.795, 5.424], [4.245, 4.676, 7.927], [9.366, 8.758, 5.573], [4.045, 2.17, 8.51], [4.397, 4.685, 11.638], [7.913, 9.271, 6.153], [8.308, 4.665, 6.329], [7.144, 5.593, 5.526], [2.264, 9.379, 8.9], [2.402, 3.223, 12.54], [2.872, 6.86, 6.145], [5.365, 10.351, 8.402], [4.903, 6.404, 9.857], [7.734, 9.245, 7.802], [3.599, 8.847, 11.229], [6.051, 6.814, 5.939], [3.886, 7.234, 17.303], [7.751, 3.126, 6.303], [8.42, 9.974, 11.262], [3.498, 10.012, 17.631], [4.272, 5.188, 19.662], [1.539, 4.361, 14.922], [1.903, 3.441, 7.389], [2.038, 8.754, 15.831], [0.908, 4.65, 6.866], [3.371, 10.055, 13.509], [6.54, 1.904, 15.95], [0.64, 10.018, 6.884], [0.274, 8.526, 6.392], [4.538, 0.976, 7.552], [0.411, 0.901, 10.252], [1.712, 7.989, 5.755], [8.273, 8.481, 11.942], [6.201, 3.815, 21.032], [2.215, 5.798, 22.754], [8.628, 3.478, 18.1], [10.188, 2.303, 22.548], [9.408, 3.751, 19.968], [2.216, 9.299, 22.757], [5.092, 2.088, 20.471], [6.228, 5.696, 20.368], [3.658, 0.701, 20.292], [2.633, 6.027, 20.368], [8.646, 9.547, 20.117], [3.682, 9.298, 24.154], [6.346, 0.555, 23.053], [7.461, 2.306, 22.755], [4.933, 5.804, 22.57], [6.346, 7.553, 23.053], [8.174, 6.298, 20.262], [4.976, 0.552, 24.527], [3.356, 7.872, 20.447], [7.792, 4.055, 24.571], [10.082, 5.779, 19.932], [4.821, 2.772, 18.589], [9.692, 5.199, 17.943], [7.458, 9.304, 22.758], [6.117, 6.585, 18.565], [3.681, 2.297, 24.154], [8.938, 2.303, 24.135], [10.231, 7.553, 24.502], [7.79, 0.556, 24.57], [10.187, 5.802, 22.547], [3.68, 5.798, 24.152], [4.933, 9.303, 22.571], [0.764, 7.367, 20.889], [1.045, 4.513, 17.088], [2.533, 7.547, 24.571], [5.81, 8.993, 12.824], [2.534, 4.048, 24.57], [4.977, 7.549, 24.528], [1.102, 0.548, 23.035], [2.757, 2.018, 14.884], [0.467, 2.403, 20.099], [1.102, 4.048, 23.033], [6.172, 7.727, 20.946], [2.533, 0.548, 24.575], [9.816, 1.019, 16.703], [8.938, 5.802, 24.135], [5.135, 4.958, 17.7], [1.251, 4.273, 20.93], [10.232, 4.05, 24.503], [7.459, 8.324, 17.203], [10.229, 0.553, 24.503], [4.977, 4.052, 24.529], [1.639, 2.838, 18.527], [4.934, 2.305, 22.572], [6.16, 0.527, 20.932], [5.376, 0.886, 16.337], [0.043, 9.221, 20.216], [3.206, 4.464, 16.988], [2.216, 2.297, 22.757], [4.571, 9.418, 20.518], [1.101, 7.549, 23.033], [8.937, 9.302, 24.135], [7.604, 8.105, 19.282], [7.46, 5.803, 22.756], [5.937, 3.448, 16.047], [1.466, 5.775, 18.832], [7.792, 7.552, 24.569], [6.346, 4.054, 23.053], [10.187, 9.303, 22.548], [6.884, 4.266, 18.562], [0.813, 0.532, 20.862], [9.815, 9.596, 15.983], [9.828, 1.333, 14.503], [7.843, 1.792, 16.928], [1.085, 9.277, 18.494], [2.988, 6.36, 15.236], [8.423, 0.525, 12.462], [10.188, 3.06, 16.634], [9.587, 7.612, 18.718], [8.822, 3.761, 10.915], [1.882, 5.653, 11.777], [3.83, 7.484, 13.556], [9.336, 7.369, 16.389], [5.754, 9.29, 18.849], [5.241, 8.751, 16.959], [0.159, 6.807, 11.809], [3.402, 1.942, 17.151], [3.949, 4.472, 14.266], [5.449, 6.061, 15.878], [6.673, 5.078, 14.62], [1.31, 10.222, 14.176], [9.703, 1.551, 18.686], [0.824, 6.364, 16.201], [8.458, 3.142, 12.862], [0.67, 8.288, 13.297], [1.393, 0.573, 16.627]]}, "structure_after_r2SCAN": {"cell_angstrom": [10.5, 10.5, 30.0], "elements": "O Si Si Si O O O Si O O O O O O O Si O O Si Si O O Si O O Si O O Si O Si O Si O Si O O O Si O O O O O Si Si O O O Si O O O O Si O O Si O O O O O Si O Si O Si Si Si O O O O Hf O O O Hf Hf O Hf O Hf Hf O O Hf O O O O Hf O O O O Hf Hf O O O Hf O O Hf O O O O Hf O Hf Hf O O Hf Hf Hf O O O O O O O O O Hf O O Hf Hf Hf Hf O O O O Hf O O O O O O O Th O O O Po O O Th O Po Po Th O O Po Th O O O O O", "tags": "000101011001010100111011011100010111100000010000100101010111101011000101121212111112222212121112122222221121222112121211212212111121221211222111111111111111111111111111", "positions_angstrom": [[7.743, 0.365, 5.758], [9.655, 6.299, 8.377], [7.18, 1.645, 6.633], [7.002, 8.073, 12.67], [1.966, 5.513, 5.96], [2.693, 3.933, 9.9], [10.245, 7.582, 7.592], [2.132, 9.288, 10.517], [1.515, 0.214, 11.14], [6.762, 8.245, 5.564], [7.498, 1.3, 8.211], [9.647, 10.462, 10.27], [8.402, 5.485, 7.726], [8.355, 5.579, 15.842], [0.429, 5.288, 8.299], [2.105, 9.82, 17.201], [3.124, 0.401, 6.985], [3.268, 7.054, 7.723], [4.194, 9.002, 12.704], [2.94, 4.458, 11.429], [6.814, 4.598, 10.404], [9.973, 4.476, 6.007], [5.69, 5.65, 10.967], [6.532, 6.722, 11.841], [5.882, 6.712, 7.551], [2.667, 3.672, 14.128], [7.514, 7.497, 14.074], [7.1, 10.273, 10.332], [1.796, 0.036, 7.855], [5.55, 1.588, 6.434], [4.544, 6.226, 8.309], [0.948, 8.154, 10.623], [3.195, 3.532, 8.401], [9.335, 6.162, 10.018], [8.666, 2.195, 13.373], [7.308, 2.457, 14.234], [10.356, 2.48, 10.665], [1.057, 1.199, 8.749], [6.973, 10.341, 8.76], [4.412, 6.795, 5.424], [4.245, 4.676, 7.927], [9.366, 8.758, 5.573], [4.045, 2.17, 8.51], [4.538, 4.742, 11.619], [7.913, 9.271, 6.153], [8.308, 4.665, 6.329], [7.144, 5.593, 5.526], [2.264, 9.379, 8.9], [2.401, 3.379, 12.498], [2.872, 6.86, 6.145], [5.365, 10.351, 8.402], [4.874, 6.491, 9.842], [7.734, 9.245, 7.802], [3.544, 8.952, 11.176], [6.051, 6.814, 5.939], [3.814, 7.242, 17.222], [7.751, 3.126, 6.303], [8.393, 10.267, 11.289], [3.653, 10.166, 17.525], [4.335, 5.497, 19.578], [1.513, 4.632, 14.779], [1.903, 3.441, 7.389], [2.107, 9.017, 15.787], [0.908, 4.65, 6.866], [3.409, 10.189, 13.446], [6.614, 2.368, 15.758], [0.64, 10.018, 6.884], [0.274, 8.526, 6.392], [4.538, 0.976, 7.552], [0.396, 1.034, 10.228], [1.712, 7.989, 5.755], [8.348, 8.799, 11.99], [6.284, 4.141, 20.916], [2.26, 6.09, 22.65], [8.616, 3.899, 17.969], [10.234, 2.595, 22.443], [9.375, 4.033, 19.838], [2.261, 9.591, 22.653], [5.181, 2.433, 20.383], [6.309, 6.002, 20.238], [3.783, 1.053, 19.942], [2.706, 6.389, 20.296], [8.762, 9.948, 20.068], [3.727, 9.589, 24.05], [6.391, 0.846, 22.948], [7.507, 2.598, 22.651], [4.979, 6.096, 22.466], [6.391, 7.844, 22.949], [8.235, 6.619, 20.117], [5.022, 0.843, 24.423], [3.488, 8.202, 20.236], [7.837, 4.346, 24.467], [10.164, 6.038, 19.935], [4.972, 3.132, 18.467], [9.785, 5.53, 17.901], [7.504, 9.596, 22.653], [6.064, 7.036, 18.385], [3.727, 2.589, 24.05], [8.984, 2.595, 24.031], [10.276, 7.845, 24.398], [7.836, 0.847, 24.466], [10.232, 6.094, 22.443], [3.726, 6.09, 24.048], [4.979, 9.595, 22.467], [0.904, 7.645, 20.821], [1.132, 4.748, 17.085], [2.579, 7.839, 24.467], [5.834, 9.196, 12.602], [2.579, 4.34, 24.466], [5.022, 7.841, 24.424], [1.147, 0.84, 22.931], [2.656, 2.211, 14.844], [0.442, 2.684, 20.023], [1.147, 4.34, 22.928], [6.257, 8.03, 20.83], [2.578, 0.839, 24.471], [9.855, 1.392, 16.653], [8.984, 6.094, 24.031], [5.054, 5.238, 17.61], [1.215, 4.553, 20.831], [10.277, 4.341, 24.399], [7.693, 8.611, 17.199], [10.274, 0.844, 24.399], [5.022, 4.343, 24.424], [1.656, 3.098, 18.467], [4.98, 2.596, 22.467], [6.208, 0.856, 20.832], [5.405, 1.375, 15.998], [0.142, 9.508, 20.178], [3.23, 4.568, 16.865], [2.262, 2.588, 22.652], [4.68, 9.763, 20.384], [1.146, 7.841, 22.928], [8.983, 9.594, 24.031], [7.737, 8.51, 19.285], [7.506, 6.095, 22.652], [6.099, 3.915, 16.005], [1.531, 6.03, 18.794], [7.837, 7.844, 24.465], [6.391, 4.345, 22.949], [10.232, 9.594, 22.443], [6.914, 4.782, 18.472], [0.903, 0.827, 20.745], [9.977, 10.012, 15.765], [9.937, 1.763, 14.246], [7.888, 2.132, 16.758], [1.218, 9.482, 18.446], [3.021, 6.6, 15.131], [8.33, 1.013, 12.286], [10.219, 3.377, 16.544], [9.746, 7.953, 18.778], [8.809, 3.991, 10.462], [2.115, 5.866, 11.676], [4.02, 7.581, 13.398], [9.59, 7.719, 16.497], [5.912, 9.641, 18.78], [5.393, 8.621, 17.038], [0.436, 6.923, 12.092], [3.524, 2.087, 17.225], [3.953, 4.644, 14.211], [5.518, 6.396, 15.792], [6.832, 5.438, 14.623], [1.42, 10.601, 14.284], [9.723, 1.822, 18.567], [0.967, 6.602, 16.184], [8.746, 3.682, 12.473], [1.059, 8.144, 13.513], [1.497, 0.812, 16.648]]}, "run_times": ["melt and quench of 2 cells with the learned potential PET-MAD, 64 runs (168 atoms): 4,283 to 6,099 s each on 4 vCPUs (AMD EPYC).", "r²SCAN relaxation, 128 runs (168 atoms): 510 to 3,477 s each on 16 vCPUs (AMD EPYC, Intel Xeon).", "HSE06 single point, 4 runs (168 atoms): 760 to 1,526 s each on 16 vCPUs (AMD EPYC, Intel Xeon)."]}